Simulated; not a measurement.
{"formula": "Co3Al", "space_group": "Cmcm", "property": "Bader charges", "method": {"name": "r²SCAN, with Bader's analysis of the density", "program": "our DFT code", "known_error": "In our tests on over 100 crystals, our DFT code's and VASP's mean charges of an element differed by 0.01 e in the median, and by about 0.3 e at most, in perchlorates, where our DFT code's match a calculation with all the electrons."}, "notes": ["Sites are numbered by element in the order of the structure's list, and are given only where an element's atoms differ by 0.05 e or more.", "A Bader charge is not an oxidation state: in a salt it's usually smaller, and in an alloy it also counts how the atoms share the space.", "Our own script averages the atoms' charges, and gives any maximum of the density on a bond between two like atoms of a non-metal or metalloid to those atoms.", "Electrons between the atoms, as in an electride, count as an atom's unless the density has a maximum there.", "The remaining notes are on the crystal's structure and ground state.", "r²SCAN puts the magnetic metals Cr, Fe and Co too low in energy beside many of their compounds, so one that has been made can seem unstable, most of all where that element is among its competing phases.", "r²SCAN can give a metal moments that are too large, or that the real one lacks, and can choose the wrong order."], "values": {"mean_charges_e": {"Co": -0.63, "Al": 1.9}, "charges_of_unlike_sites_e": {"Co1": -0.03, "Co2": -0.94}, "mean_basin_volumes_Å3": {"Co": 13.3, "Al": 5.5}}, "structure": {"cell": {"a": 5.653, "b": 8.009, "c": 4.02}, "sites": [["Co", "4c", 0, 0.1286, 0.25], ["Co", "8g", 0.2434, 0.8774, 0.25], ["Al", "4c", 0, 0.6261, 0.25]], "relaxed_in": "r²SCAN", "starting_structure": "a calculated one from the Open Quantum Materials Database"}, "ground_state": {"method": "r²SCAN", "program": "our DFT code", "energy_above_hull_meV_per_atom": 37, "magnetic_order": "ferromagnetic"}, "notes_on_the_results": {"notes": ["The remaining notes are on the crystal's structure and ground state.", "The crystal's relaxation began in space group P6_3/mmc with 8 atoms in the primitive cell, and didn't keep that symmetry."]}, "run_times": {"this_property": ["Our DFT code, r²SCAN single point with Bader charges (16 atoms, 600 k-points, spin-polarised): 52 s on 16 vCPUs (AMD EPYC)."]}}